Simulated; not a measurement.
{"formula": "CdAlCrO4", "space_group": "P4_122", "property": "relaxed structure and formation energy", "method": {"name": "r²SCAN+U (U = 1 eV on Cr)", "program": "dft", "known_error": "On oxides and halides with a U in our tests, it missed measured formation enthalpies by 0.03 eV per atom and volumes by 1% on average. Its competing phases and elements may have used any of our builds. Put on one zero, their energies agreed within 0.13 meV per atom in nine of ten, but about one magnetic run in fifty ended in another state."}, "notes": ["A learned potential took the relaxation's first steps, and DFT finished it. No distortion of lower symmetry was looked for, except any that an order of spins or orbitals brings, so the crystal may be unstable against one.", "The hull is built from a list of measured and predicted phases of these elements, in the same method. Most of those were relaxed by a learned potential and then loosely by DFT, which in a few left the potential's cell as it was.", "The energies of the metals with a U, and of O₂, F₂ and Cl₂, each have a shift that is fitted to measured formation enthalpies.", "A label such as O1 counts that element's sites, in the structure's order.", "The formation energy is relative to hcp Cd, fcc Al, Cr's fitted energy and O₂'s fitted energy.", "Our list of phases has no other structure of this formula, so none was compared.", "Its gap is called direct or indirect in the zone of the magnetic cell, which is twice as large as the crystal's primitive cell and folds its bands.", "In our tests on oxides, the gap in r²SCAN with a U missed measured ones by 0.5 eV on average, and was about as often too wide as too narrow.", "r²SCAN+U can choose the wrong magnetic order, or give one to a crystal that really has none."], "values": {"formation_energy_eV_per_atom": -2.458, "energy_above_hull_meV_per_atom": 5, "band_gap_eV": 2.91, "gap_is_direct": false, "least_direct_gap_eV": 3.01, "density_g_per_cm3": 5.54, "volume_Å3_per_atom": 10.94, "magnetic_order": "antiferromagnetic", "kind_of_order_is_decided_in_this_method": true, "net_moment_μB_per_formula_unit": 0.0, "dimensions_of_bonding": 3, "is_polar": false, "nearest_neighbours_Å": {"Al–O": 1.93, "Cr–O": 2.02, "Cd–O": 2.13}, "neighbours": {"Cd": "4 O at 2.13 Å [CdO₄ tetrahedron, angles 106 to 112°]", "Al": "6 O at 1.93 Å [AlO₆ octahedron, angles 80 to 100°]", "Cr": "6 O at 2.02 Å [CrO₆ octahedron, angles 78 to 103°]", "O1": "2 Al at 1.93 Å, 1 Cr at 2.02 Å and 1 Cd at 2.13 Å", "O2": "1 Al at 1.93 Å, 2 Cr at 2.02 Å and 1 Cd at 2.13 Å"}, "shortest_distances_of_other_pairs_Å": {"Al–Al": 2.94, "Al–Cr": 3.0, "Cr–Cr": 3.06, "Cd–Cr": 3.48, "Cd–Al": 3.51, "Cd–Cd": 3.62}, "lowest_mixture_of_other_formulas": [{"formula": "CdCr2O4", "space_group": "Fd-3m", "share_of_atoms": 0.5, "formation_energy_eV_per_atom": -2.118, "structure_is_from": "the Materials Project"}, {"formula": "Al2O3", "space_group": "R-3c", "share_of_atoms": 0.357, "formation_energy_eV_per_atom": -3.397, "structure_is_from": "the Materials Project"}, {"formula": "CdO", "space_group": "Fm-3m", "share_of_atoms": 0.143, "formation_energy_eV_per_atom": -1.331, "structure_is_from": "the Materials Project"}], "energy_above_that_mixture_meV_per_atom": 5}, "structure": {"cell": {"a": 6.01, "c": 8.48}, "sites": [["Cd", "4c", 0.2556, 0.2556, 0.375], ["Al", "4a", 0, 0.2399, 0], ["Cr", "4b", 0.5, 0.2397, 0], ["O", "8d", 0.0293, 0.2398, 0.7734], ["O", "8d", 0.2403, 0.4508, 0.9851]], "relaxed_in": "r²SCAN+U (U = 1 eV on Cr)", "before_relaxation": {"source": "a calculated one from the Open Quantum Materials Database", "space_group": "P4_122", "cell": {"a": 6.032, "c": 8.492}, "sites": [["Cd", "4c", 0.2571, 0.2571, 0.375], ["Al", "4a", 0, 0.2378, 0], ["Cr", "4b", 0.5, 0.2378, 0], ["O", "8d", 0.0273, 0.2381, 0.7737], ["O", "8d", 0.2387, 0.4492, 0.9863]]}}, "notes_on_the_results": {"notes": ["Through its 4 O, Cd shares corners with 6 Al and 6 Cr. Through its 6 O, Al shares edges with 2 Al and 4 Cr, and corners with 6 Cd. Through its 6 O, Cr shares edges with 4 Al and 2 Cr, and corners with 6 Cd.", "Occupations of the d shells' natural orbitals, out of 1 for each spin, with U = 1 eV on Cr: Cr, majority 0.99 × 2, 0.98, 0.32, 0.31 and minority 0.23 × 2, 0.09, 0.07 × 2."]}, "run_times": {"relaxation_and_ground_state": ["The learned potential PET-OMat, first guess at the structure, which DFT may not use (28 atoms): 8 s on 4 vCPUs (AMD EPYC).", "r²SCAN+U single point, 5 runs (28 atoms): from 21 s (36 k-points, light settings) to 44 s (36 k-points, spin-polarised) on 4 vCPUs (Intel Xeon), summing to 2.7 min.", "r²SCAN+U single point, 10 runs (spin-polarised): from 13 s to 38 s (both of those: 56 atoms, 16 k-points, light settings) on 16 vCPUs, summing to 3.8 min.", "r²SCAN+U relaxation, 2 runs (28 atoms, 36 k-points, spin-polarised): 23 s (6 steps) and 49 s (4 steps) on 16 vCPUs (Intel Xeon).", "r²SCAN+U single point with band energies, 2 runs (56 atoms, 54 k-points, spin-polarised): 2.7 min (bands at 53 k-points) and 4.2 min (bands at 48 k-points) on 16 vCPUs (Intel Xeon).", "Together these used 3.4 vCPU-hours."]}}